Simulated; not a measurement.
{"material": "amorphous ZrSiO₄", "defect": "Cl in place of O", "method": "These results are calculated by density functional theory, in the hybrid HSE06 unless a key names another functional. The film is modelled by 6 periodic cells, with no surface, which were chosen from 8 for a low energy, a wide gap and few dangling bonds. First the learned potential PET-MAD-S 1.6 quenched them from the melt at about 70 K/ps, with springs to keep hot anions from pairing. r²SCAN then aged each by keeping whichever of over 100 local disturbances lowered it, and r²SCAN+rVV10 relaxed it to zero stress. Plain r²SCAN then relaxed its atoms once more. Each site is a random O atom of a cell. The film only relaxes about the defect, and isn't melted or annealed with it, so an impurity that was there during growth may be bonded otherwise. Our plane-wave PAW DFT code relaxed each charge at fixed volume and spin, first in r²SCAN (500 eV) from distorted starts and from the neighbouring charges' structures, and then in HSE06 (450 eV) from the best of those, at Γ. Spin–orbit coupling and zero-point motion are left out. Charged cells have Kumagai and Oba's correction, and vertical levels that of Gake et al., both in our own code, with the film's dielectric constants from perturbation theory in r²SCAN, at Γ in one to three of its cells.", "known_error": "In our tests, mostly on vacancies, H and main-group guests in oxides and nitrides, a site's thermodynamic level in HSE06 moved by 0.05 eV in VASP at the same structures (root mean square), by 0.2 in a cell four times as large, and by 0.2 with 60% more starts, which moved a mean of six sites by 0.1. Most hardly moved, and a few by 1 eV or more. Those starts moved HSE06's vertical levels by 0.4 eV, and formation energies in both HSE06 and r²SCAN by 0.2, apart from two sites in Si₃N₄. Where we compared them, HSE06's gaps of such cells lay from about 1.5 eV under measured ones (SiO₂ and AlN) to about 1 over (Nb₂O₅), so whether a level near an edge is in a real film's gap isn't settled.", "check_against_measurements": "In HSE06, eleven vertical levels in amorphous oxides were 0.9 eV from measured absorption, photoemission and detrapping energies (root mean square), which misses our bar of 0.6, though an absorption also has the attraction that these leave out. The error in a change was 1.2 eV, against 2.1 for predicting none. HSE06's thermodynamic levels in two silicate glasses failed against redox potentials in melts: under 80% of pairs were in order, and changes were worse than predicting none. A melt compensates each charge and these cells don't, and the errors follow the defect's charge, by about 1 eV for each unit.", "definitions": "A level is the Fermi level at which two relaxed charges are equal in energy, whatever barrier lies between them. A vertical level keeps the atoms of its first charge, and has no attraction between electron and hole. Each method's edges are its own highest filled and lowest empty levels of the same cell with nothing added. They can be tail states, and they and the film's own traps can lie on the miscoordinated atoms that a fast quench leaves. U is the level at which a charge gains an electron less that at which it loses one. It is given only at sites where every carrier is on or beside the defect, so its mean needn't be the difference of the mean levels. A carrier counts as spread if under about half of it lies in a sphere of 15 atoms' volume. So small a cell can't hold a shallow, hydrogen-like state. A state with no unpaired electron is spin-restricted. Each method has its own state of each charge, which is the lowest that it found, except that one with a spread carrier has to be 0.7 eV lower to count, and one with a carrier trapped elsewhere 0.5 eV. Charges that weren't tried can be lower, as the film itself can trap further carriers. A bond is any contact within 0.45 Å of the covalent radii's sum that no third atom bridges at over 80°. Formation energies have the Fermi level at the method's own valence edge, and exchange atoms with Cl₂ molecules and O₂ molecules. They leave out what the glass itself gained, where undoing the defect shows a gain. An atom's spin or share is that in its Voronoi cell.", "charges_tried": ["+1", "0", "−1"], "site": "2 of 6", "place_angstrom": [6.33, 10.91, 7.71], "bonds_of_the_O_that_was_there_in_r2scan": "Si at 1.64, Zr at 2.12, Zr at 2.27 Å", "the_host_cells_atoms_by_number_of_bonds_in_r2scan": {"O": {"2": 32, "3": 39, "4": 1}, "Si": {"4": 18}, "Zr": {"5": 3, "6": 7, "7": 8}}, "structure_before_relaxing_made_from_the_r2scan_host": {"lattice_angstrom": [[11.028, 0.114, 0.381], [0.112, 11.26, 0.017], [0.367, 0.01, 11.612]], "positions_angstrom": {"O1": [5.9, 6.84, 2.68], "O2": [11.51, 11.15, 10.94], "O3": [-0.08, 6.08, 7.48], "O4": [7.45, 10.49, 5.19], "O5": [1.99, 9.55, 8.91], "O6": [4.42, 2.88, 4.65], "O7": [8.17, 1.47, 6.29], "O8": [6.18, 8.03, 11.2], "O9": [11.1, 9.07, 1.96], "O10": [3.85, 5.33, 5.72], "O11": [1.14, 10.84, 6.61], "O12": [5.14, 4.31, 2.47], "O13": [6.89, -0.25, 10.3], "O14": [5.23, 5.64, 10.82], "O15": [4.76, 4.67, 8.41], "O16": [9.39, 10.22, 3.48], "O17": [1.28, 6.15, 5.4], "O18": [2.7, 10.31, 11.41], "O19": [9.18, 3.65, 7.45], "O20": [5.06, 1.32, 9.52], "O21": [7.92, 8.37, 1.56], "O22": [2.5, 5.04, 3.43], "O23": [4.96, 10.0, 1.11], "O24": [2.21, 4.19, 0.99], "O25": [0.69, 2.37, -0.25], "O26": [0.73, 9.95, 4.07], "O27": [0.64, 6.53, 1.48], "O28": [8.57, 1.56, 2.5], "O29": [10.12, 5.06, 4.32], "O30": [0.73, 7.97, 10.87], "O31": [3.21, 3.15, 10.12], "O32": [4.71, 0.4, 5.49], "O33": [3.58, 7.67, 10.35], "O34": [8.69, 6.06, 6.06], "O35": [5.48, 9.4, 3.85], "O36": [2.67, 9.38, 2.21], "O37": [9.8, 10.63, 6.08], "O38": [6.49, 1.42, 3.72], "O39": [2.38, 7.22, 7.5], "O40": [5.49, 8.11, 7.44], "O41": [6.31, 1.74, 0.93], "O42": [1.35, 2.84, 3.07], "O43": [0.28, 8.41, 6.22], "O44": [6.96, 8.01, 5.37], "O45": [8.93, 7.3, 3.62], "O46": [3.3, 7.43, 4.28], "O47": [8.22, 8.9, 7.86], "O48": [6.65, 3.68, 10.05], "O49": [3.56, 2.24, 7.54], "O50": [9.72, -0.35, 8.96], "O51": [9.34, 9.4, 11.16], "O52": [7.37, 5.11, 3.98], "O53": [0.77, 3.35, 5.64], "O54": [2.47, 0.75, 9.19], "O55": [6.58, 3.38, 6.86], "O56": [9.16, 0.73, 11.39], "O57": [6.99, 6.0, 8.78], "O58": [2.14, 1.23, 4.93], "O59": [10.07, 3.92, 1.77], "O60": [9.07, 3.21, 11.47], "O61": [11.26, 11.65, 2.22], "O62": [9.76, 5.94, 11.79], "O63": [7.19, 10.71, 2.08], "O64": [4.05, 1.13, 2.92], "O65": [3.71, 9.79, 6.68], "O66": [3.67, 7.16, 1.07], "O67": [7.88, 1.68, 8.68], "O68": [7.44, 4.88, 1.45], "O69": [4.62, 10.0, 9.46], "O70": [3.1, 1.89, 0.81], "O71": [10.48, 1.61, 4.68], "Si72": [2.78, 5.98, 4.74], "Si73": [9.98, 10.76, 10.54], "Si74": [8.7, 5.94, 4.43], "Si75": [4.84, 7.13, 11.24], "Si76": [7.92, 2.66, 7.37], "Si77": [7.03, 1.06, 2.18], "Si78": [4.93, 1.39, 4.27], "Si79": [2.52, 2.94, 11.58], "Si80": [6.42, 5.31, 2.64], "Si81": [0.9, 2.18, 4.51], "Si82": [8.86, 4.54, 0.78], "Si83": [5.93, 5.01, 9.49], "Si84": [1.97, 10.68, 10.0], "Si85": [0.98, 7.07, 6.77], "Si86": [5.77, 11.04, 9.24], "Si87": [3.6, 1.94, 9.15], "Si88": [0.27, 9.91, 5.64], "Si89": [10.96, 10.26, 3.03], "Zr90": [4.66, 3.81, 6.65], "Zr91": [7.49, 2.06, 10.69], "Zr92": [2.79, 0.36, 6.58], "Zr93": [4.33, 8.17, 2.81], "Zr94": [1.81, 8.16, 0.52], "Zr95": [3.41, 11.06, 1.43], "Zr96": [10.44, 4.83, 6.52], "Zr97": [10.13, 1.74, 1.04], "Zr98": [8.72, 0.71, 4.54], "Zr99": [6.85, 9.54, 0.31], "Zr100": [3.47, 3.27, 2.59], "Zr101": [7.64, 8.94, 3.62], "Zr102": [0.59, 4.82, 2.38], "Zr103": [3.64, 8.48, 8.39], "Zr104": [9.83, 7.77, 0.8], "Zr105": [5.68, 9.64, 5.95], "Zr106": [8.45, 10.87, 7.6], "Zr107": [7.38, 7.28, 7.28], "Cl108": [6.33, 10.91, 7.71]}}, "gap_in_hse06_ev": 5.5, "gap_in_r2scan_ev": 4.24, "levels": [{"charges": "+1/0", "above_valence_edge_in_hse06_ev": 5.03, "below_conduction_edge_in_hse06_ev": 0.46, "above_valence_edge_in_r2scan_ev": 3.73, "notes_on_hse06": ["Here the spin changes on the atoms beside the Cl, and hardly on the Cl itself."]}, {"charges": "0/−1", "above_valence_edge_in_hse06_ev": 5.09, "below_conduction_edge_in_hse06_ev": 0.41, "above_valence_edge_in_r2scan_ev": 4.68, "notes_on_hse06": ["Here the spin changes on the atoms beside the Cl, and hardly on the Cl itself."]}], "vertical_levels": [{"from_charge": "0", "to_charge": "+1", "above_valence_edge_in_hse06_ev": 3.97, "below_conduction_edge_in_hse06_ev": 1.53}, {"from_charge": "−1", "to_charge": "0", "above_valence_edge_in_hse06_ev": 3.98, "below_conduction_edge_in_hse06_ev": 1.51}], "u_by_charge_in_hse06_ev": {"0": 0.05}, "states_in_hse06": [{"charge": "+1", "unpaired_electrons": 0, "lowest_of_the_charges_tried_at_fermi_levels": "below 5.03 eV", "formation_energy_in_hse06_ev": -0.44, "formation_energy_in_r2scan_ev": 0.38, "correction_included_in_hse06_ev": 0.18, "bonds_of_the_added_Cl": "Zr at 2.52, Zr at 2.58 Å", "unpaired_electrons_tried_in_either_method": [0], "starts": {"HSE06": 2, "r²SCAN": 7}, "largest_force_ev_per_angstrom": 0.038, "relaxed_positions_of_atoms_that_moved_over_0.15_angstrom": {"O1": [5.9, 6.62, 2.62], "O4": [7.39, 10.43, 5.03], "O6": [4.44, 2.74, 4.8], "O8": [5.97, 8.2, 11.7], "O10": [3.82, 5.19, 5.79], "O12": [5.14, 4.14, 2.56], "O14": [5.39, 5.75, 10.8], "O20": [4.96, 1.38, 9.91], "O23": [4.86, 10.83, 0.29], "O25": [0.56, 2.47, -0.3], "O32": [4.5, 0.11, 5.06], "O35": [5.54, 9.2, 3.6], "O36": [3.01, 9.33, 2.08], "O46": [3.4, 7.35, 4.41], "O47": [8.1, 9.01, 7.85], "O48": [6.79, 3.75, 10.02], "O49": [3.61, 2.13, 7.63], "O54": [2.43, 0.79, 9.38], "O63": [7.05, 10.74, 1.99], "O64": [4.04, 1.25, 2.77], "O66": [3.53, 6.94, 1.08], "O68": [7.43, 4.68, 1.47], "O70": [2.89, 1.92, 0.78], "Si79": [2.4, 3.03, 11.54], "Si80": [6.44, 5.11, 2.67], "Si86": [5.45, 11.08, 10.27], "Zr93": [4.34, 7.85, 2.8], "Zr95": [3.27, 11.16, 1.39], "Zr105": [5.56, 9.51, 5.71], "Cl108": [6.03, 11.37, 7.43]}}, {"charge": "0", "unpaired_electrons": 1, "carriers": "on or beside the defect", "lowest_of_the_charges_tried_at_fermi_levels": "above 5.03 eV and below 5.09 eV", "formation_energy_in_hse06_ev": 4.59, "formation_energy_in_r2scan_ev": 4.11, "bonds_of_the_added_Cl": "Zr at 2.50, Zr at 2.59 Å", "atoms_with_most_spin": [{"atom": "Zr105", "spin": 0.56, "from_the_added_atom_angstrom": 2.6, "bonds": "O at 2.17, O at 2.18, O at 2.19, O at 2.22, O at 2.23, O at 2.26, Cl at 2.59 Å"}], "other_minima": [{"uncorrected_energy_over_this_in_hse06_ev": -0.5, "unpaired_electrons": 1, "carriers": "some trapped elsewhere in the film"}, {"uncorrected_energy_over_this_in_hse06_ev": -0.21, "unpaired_electrons": 1, "carriers": "some trapped elsewhere in the film"}, {"uncorrected_energy_over_this_in_hse06_ev": 0.07, "unpaired_electrons": 1}], "unpaired_electrons_tried_in_either_method": [1], "starts": {"HSE06": 6, "r²SCAN": 12}, "largest_force_ev_per_angstrom": 0.021, "relaxed_positions_of_atoms_that_moved_over_0.15_angstrom": {"O1": [5.89, 6.59, 2.57], "O4": [7.4, 10.44, 4.95], "O6": [4.42, 2.76, 4.76], "O8": [5.96, 8.22, 11.68], "O10": [3.8, 5.18, 5.8], "O12": [5.15, 4.11, 2.54], "O14": [5.41, 5.79, 10.75], "O20": [4.95, 1.39, 9.9], "O23": [4.85, 10.84, 0.29], "O25": [0.57, 2.46, -0.29], "O32": [4.5, 0.13, 5.1], "O35": [5.59, 9.2, 3.48], "O36": [3.0, 9.31, 2.07], "O41": [6.41, 1.87, 0.88], "O44": [6.96, 7.89, 5.23], "O46": [3.42, 7.34, 4.41], "O47": [8.2, 8.96, 8.0], "O48": [6.8, 3.78, 10.02], "O54": [2.42, 0.79, 9.37], "O57": [7.03, 6.06, 8.64], "O61": [11.42, 11.64, 2.22], "O63": [7.08, 10.77, 1.95], "O64": [4.03, 1.22, 2.78], "O66": [3.54, 6.93, 1.06], "O68": [7.44, 4.64, 1.47], "O70": [2.9, 1.92, 0.79], "Si80": [6.45, 5.1, 2.65], "Si86": [5.45, 11.08, 10.27], "Zr93": [4.36, 7.85, 2.79], "Zr95": [3.27, 11.15, 1.39], "Zr99": [7.0, 9.59, 0.32], "Zr105": [5.55, 9.47, 5.72], "Zr107": [7.34, 7.42, 7.21], "Cl108": [6.03, 11.34, 7.44]}}, {"charge": "−1", "unpaired_electrons": 0, "carriers": "on or beside the defect", "lowest_of_the_charges_tried_at_fermi_levels": "above 5.09 eV", "formation_energy_in_hse06_ev": 9.68, "formation_energy_in_r2scan_ev": 8.8, "correction_included_in_hse06_ev": 0.14, "bonds_of_the_added_Cl": "Zr at 2.51, Zr at 2.58 Å", "other_minima": [{"uncorrected_energy_over_this_in_hse06_ev": -0.28, "unpaired_electrons": 0, "carriers": "some trapped elsewhere in the film"}, {"uncorrected_energy_over_this_in_hse06_ev": -0.25, "unpaired_electrons": 2, "carriers": "some trapped elsewhere in the film"}], "unpaired_electrons_tried_in_either_method": [0, 2], "starts": {"HSE06": 4, "r²SCAN": 17}, "largest_force_ev_per_angstrom": 0.038, "relaxed_positions_of_atoms_that_moved_over_0.15_angstrom": {"O1": [5.86, 6.66, 2.62], "O2": [11.3, 11.16, 10.63], "O7": [8.35, 1.34, 6.43], "O8": [5.86, 8.29, 11.83], "O13": [6.82, -0.08, 10.52], "O14": [5.26, 5.99, 10.58], "O15": [4.95, 4.43, 8.45], "O17": [1.4, 6.07, 5.49], "O18": [2.42, 10.38, 11.37], "O19": [9.23, 3.65, 7.31], "O20": [4.78, 1.41, 9.94], "O23": [4.61, 10.91, 0.38], "O24": [2.09, 4.27, 0.96], "O31": [2.93, 3.23, 10.03], "O32": [4.52, 0.15, 5.23], "O33": [3.5, 7.86, 10.5], "O35": [5.58, 9.25, 3.61], "O36": [2.91, 9.35, 2.03], "O37": [9.86, 10.42, 5.94], "O39": [2.46, 7.13, 7.64], "O40": [5.41, 7.97, 7.45], "O41": [6.35, 1.94, 1.03], "O43": [0.51, 8.36, 6.17], "O44": [6.96, 7.86, 5.26], "O47": [8.73, 8.51, 7.93], "O48": [6.59, 3.9, 10.48], "O50": [9.14, -0.22, 8.95], "O55": [6.69, 3.33, 6.54], "O57": [7.1, 5.92, 8.7], "O61": [11.46, 11.65, 2.19], "O63": [7.04, 10.8, 2.02], "O64": [3.94, 1.16, 2.81], "O66": [3.47, 6.95, 1.12], "O67": [7.69, 2.19, 8.79], "O70": [2.97, 2.03, 0.78], "Si73": [9.74, 10.83, 10.44], "Si75": [4.71, 7.23, 11.37], "Si78": [4.8, 1.31, 4.19], "Si79": [2.38, 3.04, 11.54], "Si84": [1.8, 10.68, 9.89], "Si85": [1.1, 7.02, 6.85], "Si86": [5.31, 11.14, 10.39], "Si87": [3.46, 1.97, 9.18], "Zr90": [4.78, 3.7, 6.64], "Zr93": [4.36, 7.97, 2.79], "Zr95": [2.98, 11.23, 1.4], "Zr99": [6.93, 9.66, 0.4], "Zr105": [5.67, 9.46, 5.93], "Zr106": [8.33, 10.33, 7.31], "Cl108": [6.09, 11.41, 7.58]}}]}